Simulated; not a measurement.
{"formula": "Hf2NbSi2", "space_group": "P4/mbm", "property": "surface energy and work function", "of": {"face": "(1 1 0)", "terminations": ["half a plane of Si, with Hf at 0.49 Å beneath it as cut", "half a plane of Si, with Hf2Si2 at 1.20 Å beneath it as cut"]}, "method": {"name": "r²SCAN on a slab", "program": "dft", "known_error": "In our r²SCAN tests, work functions were 0.2 eV too low on average and up to 0.7 (37 faces of 16 crystals), and five elements' mean surface energies within 21% of measurement; compounds' are untested."}, "notes": ["The surface stress is rough: in our test on one face of a metal, it went from 0.8 to 1.9 N/m with the mesh and the thickness.", "The cut leaves half of one plane on each side, and a face that ends in a whole plane can have very different values.", "The cut breaks 19.6 Hf–Si (2.67 to 2.78 Å), 14.0 Hf–Hf (3.38 to 3.56 Å), 11.2 Hf–Nb (3.12 Å), 8.4 Nb–Si (2.70 Å) and 1.4 Si–Si (2.41 Å) bonds per nm², for the two new faces together.", "The slab's two sides differ, so its energy and stress are their means, and any pair of numbers is in the order of the terminations.", "The slab is bare and stoichiometric. A learned potential (PET-OMat) chose its cut and starting positions, from which r²SCAN relaxed it, with its middle held. A reconstruction may have been missed, and no other thickness was tried.", "The values leave out spin–orbit coupling."], "values": {"mean_surface_energy_J_per_m2": 2.57, "work_function_eV": [4.28, 4.72], "mean_tensile_surface_stress_averaged_over_directions_N_per_m": 2.2, "outer_atoms_move_out_from_slab_middle_A": [{"Si": -0.08}, {"Si": -0.09}]}, "structure": {"cell": {"a": 6.818, "c": 3.707}, "sites": [["Hf", "4g", 0.1755, 0.6755, 0], ["Nb", "2b", 0, 0, 0.5], ["Si", "4h", 0.3752, 0.8752, 0.5]], "relaxed_in": "r²SCAN", "starting_structure": "a calculated one from the Open Quantum Materials Database", "slab": {"atoms": 60, "thickness_A": 14.5, "surface_cell": {"a": 7.41, "b": 9.64, "gamma": 90.0}}}, "ground_state": {"method": "r²SCAN", "program": "dft", "energy_above_hull_meV_per_atom": 0, "magnetic_order": "none"}, "notes_on_the_results": {"notes": ["Another cut of this face gives 2.7 J/m², as the mean of its two sides."]}, "run_times": {"this_property": ["The learned potential PET-OMat, first guess at the structure, which DFT may not use (10 atoms): 7 s on 4 vCPUs (Intel Xeon).", "The learned potential PET-OMat, screening and relaxations of candidate slabs, 4 runs (at most 112 atoms): from 44 s (1 face) to 1.8 min (11 faces) on 16 vCPUs, summing to 4.3 min.", "r²SCAN relaxation in a fixed cell, 5 runs (cell with vacuum): from 49 s (20 atoms, 60 k-points, 5 steps) to 2.8 min (50 atoms, 24 k-points, 6 steps) on 16 vCPUs (Intel Xeon), summing to 8.4 min.", "r²SCAN single point, 9 runs: from 12 s (10 atoms, 1,200 k-points) to 3.7 min (50 atoms, 48 k-points, cell with vacuum) on 16 vCPUs, summing to 15 min.", "r²SCAN single point (10 atoms, 1,248 k-points): 2.5 min on 4 vCPUs (Intel Xeon Platinum 8223CL).", "Together these used 7.4 vCPU-hours.", "These runs were for 5 cuts of its faces together."]}}